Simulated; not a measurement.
{"material": "amorphous B₀.₇Al₀.₃O₁.₅ on Si", "family": "amorphous insulators on silicon, germanium and other cubic channels", "design": {"channel": "Si", "host": "B", "guest": "Al", "share": 0.3, "nitrogen": 0}, "what": "band alignment of amorphous B₀.₇Al₀.₃O₁.₅ and Si(001), as the mean of 10 stacks", "method": "A stack is periodic, with two abrupt interfaces on Si(001), and has no native oxide, interlayer, hydrogen or fixed charge. The insulator has just enough extra anions to take the electrons of the faces' cut bonds. The insulator was melted and quenched between the faces by the learned potential PET-MAD, with every mass set to 25 u, under restraints that keep the channel whole, its back bonds free of anions, the anions apart and the film unpolarised. Then r²SCAN relaxed it for up to about eight steps at one k-point, with the channel's inner planes held, and lined up the two sides by the potentials at their atoms. The insulator's edges are medians over 6 cells of the glass alone, which PET-MAD quenched and r²SCAN relaxed. They are from PBE0 with 1/ε∞ of exact exchange, in one snapshot of PET-MAD's zero-point and 300 K vibrations. The channel's edges are HSE06's at r²SCAN's lattice, with the valence edge raised as spin–orbit coupling raises r²SCAN's. The code is our DFT code, but for the channel's lattice and spin–orbit shift and the glass's ε∞, which are VASP's. The optical permittivity is from r²SCAN in VASP.", "check_against_measurements": {"summary": "This method failed its check, against internal photoemission from one group on 12 channels and photoemission from seven groups on silicon. Between channels, a change in the insulator's conduction edge over the channel's valence edge was 0.68 eV off (root mean square), where 0.5 was allowed and predicting no change gives 0.70. A change of insulator was 0.69 eV off for electrons, against 0.64, and 0.87 for holes, against 0.92. Without silica, both were about twice as far off as predicting no change. Against internal photoemission, the conduction edges of insulators other than silica lay 0.5 eV too low on silicon, on average, and 0.5 eV too high on germanium. Barriers for holes were 0.7 eV too high on average, and Al₂O₃'s and HfO₂'s on silicon 0.9 to 2.3 eV too high. Nine of the alloy channels weren't compared, SiGe among them. The channel's gap, which the barrier for electrons subtracts, is unchecked, as are the density, the permittivity and the bonds.", "properties": {}}, "caveats": ["The potential feels no long-range field, and it sets where the ions near the interface end up, and so the interface's dipole. Melting eight pairs again in r²SCAN moved their mean barriers by up to 0.7 eV, and the standard errors leave that out.", "A stack has a gap if r²SCAN gives it over 0.3 eV at its one k-point. The others are averaged in, and the mean is unsound if they are the majority.", "By our own rule, a cell is partly crystallised if its cations' strongest Bragg peak is over half a perfect crystal's. Glassy ones have 0.15 to 0.4 of it, and some lie between.", "The hybrid's gaps of these glasses can miss those of real films by about 2 eV either way. Silica's is 9.9 eV against a measured 8.9 (Afanas'ev and Stesmans, 2000)."], "percent_of_stacks_with_a_gap": 90.0, "channel_gap_ev": 1.117, "values": {"electron_barrier_ev": 2.557, "hole_barrier_ev": 5.57, "insulator_gap_ev": 9.244, "density_g_cm3": 1.957, "optical_permittivity": 2.138}, "standard_errors_of_sampling": {"electron_barrier_ev": 0.26, "hole_barrier_ev": 0.252, "insulator_gap_ev": 0.109, "density_g_cm3": 0.044, "optical_permittivity": 0.024}, "standard_deviation_between_stacks_ev": 0.785, "with_the_glass_edges_from": {"r2scan": {"electron_barrier_ev": 1.454, "hole_barrier_ev": 2.939}, "hse06": {"electron_barrier_ev": 1.701, "hole_barrier_ev": 3.817}, "dielectric_dependent_pbe0_at_rest": {"electron_barrier_ev": 2.722, "hole_barrier_ev": 5.765}}, "partly_crystallised_but_counted_with_the_rest": {"stacks": "0 of 10", "cells_of_the_glass": "0 of 6"}, "definitions": "The barrier for holes is the channel's valence edge less the insulator's, and that for electrons is the insulator's conduction edge less the channel's. By our own rule, the glass's valence edge passes over one filled level for every 20 anions, which in oxides usually puts it 0.2 to 0.7 eV under the highest, and with nitrogen can put it further. Its conduction edge passes over up to as many empty levels that are spread over fewer than ten atoms.", "run_times": ["r²SCAN and HSE06 on the channel's crystal in our DFT code (8 atoms): 26 s on 16 vCPUs (Intel Xeon).", "melt, quench and vibrations of the glass with PET-MAD, 6 runs (125 atoms): 2,327 to 3,425 s each on 4 vCPUs (AMD EPYC).", "r²SCAN relaxation of the glass in our DFT code, 6 runs (125 atoms): 206 to 721 s each on 16 vCPUs (AMD EPYC, Intel Xeon).", "levels of the glass in our DFT code, once with HSE06 and twice with dielectric-dependent PBE0, 6 runs (125 atoms): 221 to 334 s each on 16 vCPUs (AMD EPYC).", "melt and quench of the insulator on the channel with PET-MAD, 10 runs (244 atoms): 514 to 1,695 s each on 16 vCPUs (AMD EPYC, Intel Xeon).", "r²SCAN relaxation of the stack in our DFT code, 10 runs (244 atoms): 116 to 311 s each on 16 vCPUs (AMD EPYC, Intel Xeon)."]}